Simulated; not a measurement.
{"formula": "MnIr7", "space_group": "Fm-3m", "property": "electric field gradients and quadrupole couplings", "method": {"name": "r²SCAN", "program": "dft", "known_error": "These runs use the DFT code's usual PAW data, as the ground state did."}, "notes": ["The gradients are for atoms at rest. Vzz is the tensor's principal value of largest size. A coupling is the size of eQVzz/h, for the isotope's tabulated quadrupole moment Q (Stone, IAEA, INDC(NDS)-0833, 2021). A site's number counts its element's sites in the structure's order.", "Spin–orbit coupling is left out, which can move the gradients at and beside Ir. In our tests it moved some heavy elements' by next to nothing, and Bi's in Bi₂Se₃ by over half.", "The remaining notes are on the crystal's structure and ground state.", "r²SCAN can give a metal moments that are too large, or that the real one lacks, and can choose the wrong order."], "caution": "Some of these results are doubtful; see the notes after them.", "values": {"sites": {"Mn": {"Vzz_1e21_V_per_m2": -1.72, "asymmetry": 0.0, "isotope": "55Mn", "quadrupole_coupling_size_MHz": 13.7, "highest_NQR_line_MHz": 4.11}, "Ir1": {"Vzz_1e21_V_per_m2": -0.93, "asymmetry": 0.0, "Vzz_axis": "along ⟨100⟩", "isotope": "191Ir", "quadrupole_coupling_size_MHz": 18.3, "highest_NQR_line_MHz": 9.15}, "Ir2": {"Vzz_1e21_V_per_m2": 7.94, "asymmetry": 0.39, "Vzz_axis": "along ⟨110⟩ (towards a neighbouring Ir)", "isotope": "191Ir", "quadrupole_coupling_size_MHz": 157, "highest_NQR_line_MHz": 80.3}}}, "structure": {"cell": {"a": 7.671}, "sites": [["Mn", "4a", 0, 0, 0], ["Ir", "4b", 0.5, 0.5, 0.5], ["Ir", "24d", 0, 0.25, 0.25]], "relaxed_in": "r²SCAN", "starting_structure": "a calculated one from the Alexandria database"}, "ground_state": {"method": "r²SCAN", "program": "dft", "energy_above_hull_meV_per_atom": 0, "magnetic_order": "antiferromagnetic"}, "notes_on_the_results": {"notes": ["At Ir1, a coarser mesh of k-points changes the gradient by 18%.", "By Löwdin's projections in the DFT code, Ir1's d orbitals hold 7.84 electrons, and dxy + dx²−y² − (dxz + dyz)/2 − dz² is −0.01, with z along the axis of Vzz; Ir2's d orbitals hold 7.92 electrons, and dxy + dx²−y² − (dxz + dyz)/2 − dz² is +0.16, with z along the axis of Vzz. These counts move charge from anions to cations, so they compare only between sites with like neighbours, and to about 0.03 electron. A positive imbalance makes Vzz more positive, but uneven p orbitals, which aren't counted, often outweigh it.", "The structure's symmetry would allow no gradient at Ir1, but the magnetic order, or a distortion too slight to be shown, breaks that symmetry.", "The gradient at Ir1 and Ir2 is less sure than the known error says.", "At Mn, a coarser mesh of k-points may change the gradient by up to a quarter, or by 0.04 × 10²¹ V/m² where it is small.", "The gradients are those of the magnetic state, whose order, uneven filling of the orbitals or slight distortion can give a site a gradient or an asymmetry that the structure's symmetry forbids. Where it makes a site's atoms differ, the largest is given. Vzz runs from +5.51 to +7.94 at Ir2. An NQR line leaves out the hyperfine field of that order, which would split it."]}, "run_times": {"this_property": ["r²SCAN single point with electric field gradients (16 atoms, 810 k-points, spin-polarised): 85 s on 16 vCPUs (Intel Xeon).", "r²SCAN single point with electric field gradients on a coarser k-mesh as a check (16 atoms, 392 k-points, spin-polarised): 3.7 min on 4 vCPUs (Intel Xeon).", "r²SCAN single point (16 atoms, 392 k-points, spin-polarised): 26 s on 16 vCPUs (AMD EPYC).", "Together these used 44 vCPU-minutes."]}}